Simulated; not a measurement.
{"material": "amorphous Si₆₀N₄₀ at 2.742 g/cm³", "nominal_atomic_percent": {"N": 40.0, "Si": 60.0}, "how_its_cells_were_made": "Learned potentials (NEPs) cooled 6 melts of about 100 atoms (starting temperature 3200 to 3600 K) at 5.8 to 89 K/ps, at the stated density. Of several coolings of each, the amorphous one of lowest energy was annealed by the learned potential PET-MAD. The amorphous ones were 6 from NEP89. VASP, in r²SCAN+rVV10 without spin, then relaxed each glass's atoms at 0 K. Springs hindered gas molecules from forming while it was hot. The density is an input. So fast a quench leaves far more dangling bonds than a real film has, and the composition may really crystallise or unmix.", "cell": "Number 6 of 6. One cell's values scatter about the glass's.", "atoms_in_the_cell": {"N": 40, "Si": 60}, "structure": {"method": "A learned potential's quench, last relaxed in r²SCAN+rVV10 by our DFT code.", "cubic_cell_side_angstrom": 11.079, "positions_angstrom": {"N": [[5.87, 10.79, 1.8], [4.46, 9.68, 4.03], [3.1, 11.05, 1.91], [0.43, 10.31, 1.39], [0.24, 7.94, 2.67], [9.62, 8.72, 10.93], [7.25, 10.02, 4.05], [2.18, 5.28, 6.83], [9.77, 10.92, 7.14], [0.99, 1.62, 2.73], [5.58, 9.86, 9.64], [1.85, 3.56, 4.63], [3.17, 1.07, 4.48], [8.06, 9.45, 8.82], [1.64, 1.38, 11.01], [8.25, 6.59, 9.27], [10.08, 10.17, 4.12], [8.55, 8.79, 6.15], [6.81, 10.96, 6.7], [3.76, 2.89, 6.49], [9.32, 6.07, 6.75], [8.94, 7.57, 3.86], [0.02, 7.91, 5.5], [0.46, 1.36, 5.57], [1.65, 9.86, 4.06], [1.32, 9.83, 7.04], [4.15, 7.53, 10.6], [2.81, 7.92, 5.7], [9.0, 3.82, 5.18], [3.85, 3.84, 9.08], [0.28, 10.44, 9.58], [1.27, 7.96, 11.05], [4.18, 9.81, 6.93], [1.98, 1.62, 8.31], [2.9, 10.37, 9.43], [8.59, 1.17, 5.09], [2.46, 7.78, 8.43], [4.71, 1.12, 8.51], [10.87, 5.52, 4.25], [10.32, 8.26, 8.2]], "Si": [[10.6, 7.16, 4.0], [1.42, 8.92, 5.54], [8.47, 2.53, 6.18], [10.11, 0.39, 5.32], [5.13, 0.21, 7.05], [5.22, 6.68, 7.53], [0.23, 3.08, 2.01], [0.72, 4.44, 7.34], [4.41, 0.01, 9.84], [8.66, 9.16, 4.46], [2.94, 6.81, 7.06], [7.48, 0.09, 1.26], [5.69, 3.39, 3.88], [5.38, 4.66, 8.66], [8.21, 9.06, 0.82], [7.99, 4.22, 3.79], [1.53, 0.58, 1.46], [1.63, 1.87, 4.35], [4.57, 1.74, 5.35], [4.35, 8.75, 5.5], [5.38, 8.13, 9.5], [5.13, 6.55, 0.63], [2.74, 4.64, 10.25], [10.19, 4.92, 5.74], [10.2, 5.61, 0.49], [1.02, 3.09, 10.9], [10.99, 9.85, 8.01], [8.14, 10.03, 7.22], [3.13, 10.66, 3.61], [0.91, 6.95, 1.38], [4.45, 5.45, 4.28], [7.6, 2.4, 0.65], [2.79, 5.94, 2.59], [3.04, 4.25, 5.7], [8.8, 5.25, 8.25], [9.05, 8.15, 9.37], [10.75, 4.46, 9.49], [0.29, 9.64, 3.0], [9.82, 7.7, 6.65], [9.14, 3.79, 1.75], [2.52, 7.19, 10.06], [4.51, 0.6, 1.11], [5.91, 9.59, 3.07], [6.7, 6.25, 10.01], [0.72, 2.13, 7.21], [1.09, 4.62, 3.47], [5.35, 2.78, 1.59], [9.71, 1.55, 8.0], [3.97, 4.61, 1.1], [7.55, 6.53, 3.77], [7.15, 3.44, 7.92], [7.17, 10.45, 9.9], [0.18, 9.36, 11.0], [6.57, 7.66, 1.98], [1.65, 0.46, 9.57], [7.79, 1.73, 9.45], [5.87, 6.98, 5.35], [3.57, 2.4, 8.13], [6.98, 0.44, 4.95], [2.78, 9.46, 7.95]]}}, "density": {"method": "It's an input.", "g_per_cm3": 2.74}, "pressure": {"method": "The static pressure at that density, in r²SCAN+rVV10 by our DFT code.", "known_error": "It was within 1.5 GPa of VASP's in 19 films. It depends on the quench, and isn't a prediction of a deposited film's stress.", "gpa": -0.4}, "thermal_conductivity": {"method": "Calculated by the harmonic theory of Allen and Feldman, in r²SCAN+rVV10 without spin, by our plane-wave PAW DFT code. That relaxed the cell's atoms again at its volume, to 0.003 eV/Å, and found its force constants by perturbation theory, at 500 eV and the k-point (¼, ¼, ¼). They were interpolated to 4×4×4 wavevectors. The long-ranged forces of the Born charges are left out in this cell, where the filled and empty levels at that k-point, which may be a defect's, lie within 0.5 eV, and the levels there are smeared by 0.05 eV. A mode's diffusivity sums its couplings to the others by the heat flux, and we gave that sum's delta function a Gaussian's standard deviation of 1.5 meV, which is four spacings of the lower half of the modes. The modes have Bose–Einstein statistics, and the structure is frozen at every temperature. Anharmonicity, the long free paths of sound waves, any electrons' heat and a film's interfaces are left out.", "known_error": "It failed its check, and can read far too low. For 17 films of silicon nitride, silicon and carbon at room temperature, it gave a median 0.7 of the measured value, and 0.4 to 1.0 for eight in ten. It told them apart no better than one constant does. Hydrogenated silicon came out at a third of the measured value, and a bulk diamond-like carbon at under a tenth. Three carbon films read 0.8 to 1.5 at room temperature, and 0.4 to 0.9 at 100 K.", "cautions": ["Some of these results are doubtful; see the notes after them."], "at_300_k_w_per_m_k": 1.02, "along_x_y_and_z_at_300_k_w_per_m_k": [0.983, 0.994, 1.08], "by_temperature_w_per_m_k": {"100 K": 0.459, "150 K": 0.69, "200 K": 0.844, "250 K": 0.947, "300 K": 1.02, "400 K": 1.11, "500 K": 1.15, "600 K": 1.18}, "notes_on_the_results": {"cautions": ["In this cell, halving or doubling the Gaussian changes the value at 100 K by 15%."]}}, "run_times": ["r²SCAN+rVV10 relaxation, perturbation theory and Allen–Feldman sums in our DFT code (100 atoms): 540 s on 16 vCPUs (AMD EPYC)."]}